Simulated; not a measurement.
{"film": "amorphous MgSiO₃", "guest": "Mo", "method": "Plane-wave PAW DFT in our DFT code, at Γ, in fixed periodic cells with one added atom of the guest. Many starts were proposed by a learned potential, and r²SCAN found every structure here, with a cutoff of 330 eV, coarse grids and a held total spin. Energies are single points at those structures, with a free spin and the program's search for lower electronic states, in r²SCAN, r²SCAN+rVV10 and PBEsol at 570 eV, and in HSE06 and DD-PBE0 at 510 eV. (The cutoffs are smooth, and the program's warnings quote their upper ends, 10% higher.) Another method may prefer another site, spin or path than r²SCAN's. DD-PBE0 is PBE0 with 1/ε∞ of exact exchange, here 0.4. A full shell with a wide gap was tested for a magnetic state only in r²SCAN. There is no spin–orbit coupling, and no thermal or zero-point term. A cell's highest filled and lowest empty Kohn–Sham levels are given where they lie at the guest, shifted for its images, which can put them outside the gap.", "cells": "The film is modelled by 5 periodic cells, with no surface, which were chosen from 8 for a low energy and a wide gap. They were quenched from the melt, with springs to keep hot anions from pairing: 5 by the learned potential NEP89, under 1 GPa, at a median of about 9 K/ps. The learned potential PET-MAD-S 1.6 then annealed each briefly and kept whichever of 210 or more local disturbances lowered it, and r²SCAN+rVV10 relaxed it to zero stress. This record uses 2 of them.", "check_against_measurements": "We found no measured energy of solution or charge level to check these against. Ten ions' bonds in silica, two silicate glasses and As₂Se₃ were a mean of 3.7% from those in X-ray absorption, and mostly too long, which missed our mark of 3%. The measured ions have compensating charges nearby, which these lack, and six are in a glass of another composition.", "known_errors": "Cells scatter by a median 0.14 eV, and in 10 trials another seed's first search moved the stablest energy by a mean of 0.15 eV (each about 6% of a typical one), and at worst by 0.65 eV. In cells four times as large, 9 energies at charge +1 moved by a mean of 0.02 eV (about 1%), 16 at +2 by 0.10 eV (2%), and 10 at higher charges by 0.25 eV (5%), and at worst by 0.53 eV. About a tenth of charged sites have a potential that is centred away from the guest, and can be further off. VASP's r²SCAN, at the same structures, differed from 21 energies of solution by a mean of 0.04 eV (1.5%). A search twice as hard found a site over 0.1 eV lower for 16 of 81 charges, and ended that much higher for 3. Real films have rarer and deeper sites, and other defects, than a few small cells do, and their density may differ.", "film_alone": {"atoms_in_a_cell": {"Mg": 22, "O": 66, "Si": 22}, "density_g_per_cm3": 2.81, "r²SCAN_permittivity_at_Γ_as_a_median_of_three_cells": {"static": 7.14, "optical": 2.53}, "gap_at_Γ_eV": {"r²SCAN": 4.49, "r²SCAN+rVV10": 4.39, "PBEsol": 3.8, "HSE06": 5.57, "DD-PBE0": 7.84}}, "definitions": "An energy of solution is that of moving one atom from its own crystal (bcc Mo, relaxed in each semilocal method on a dense mesh), or from the vacuum, to the lowest site found in a cell. Any electrons go to or from the middle of that method's gap. A real contact sets another Fermi level, and each eV higher adds the charge × 1 eV, so a negative energy needn't mean that the metal dissolves. A charge is the whole cell's, and needn't be the guest's oxidation state. Its images are corrected by Kumagai and Oba's scheme. Charges from 0 to +4 were tried. A learned potential relaxed over 100 starts in a cell, in its voids and its bonds, and at each charge r²SCAN relaxed the lowest few and some others. In cell 1 r²SCAN also started from low sites found there for Au, Pt and Ru. In cell 2 r²SCAN also started from low sites found there for Zn and Al. The guest replaces no atom, so a slow reaction with the film could end lower. A charge has values only if r²SCAN leaves no loose electron, hole or spin in the film in at least half of the cells, though the film's own bonds may take up or give a pair of electrons. A level under 0 or over the gap lies in a band. Two of the film's atoms count as bonded up to 0.33 Å over their covalent radii's sum, unless both are Si, Ge, B or P and they share two or more N, O or C neighbours. A bond is listed as broken or made only if their distance also changes by over 0.5 Å, and a metal's contacts with metals, Si or Ge aren't listed.", "stablest_charge_at_mid-gap": {"r²SCAN": "+2", "r²SCAN+rVV10": "+2", "PBEsol": "+2", "HSE06": "+2", "DD-PBE0": "+2"}, "its_mean_energy_of_solution_eV": {"from_its_crystal": {"r²SCAN": 2.21, "r²SCAN+rVV10": 2.07, "PBEsol": 3.0}, "from_the_free_atom": {"r²SCAN": -3.41, "r²SCAN+rVV10": -3.92, "PBEsol": -4.12, "HSE06": -3.8, "DD-PBE0": -4.3}}, "references'_moments_μB": {"the_free_atom": 6.0}, "mean_charge_levels_over_the_valence_edge_eV": {"r²SCAN": {"+4/+3": 0.88, "+3/+2": 1.84, "+2/+1": 3.07, "+1/0": 3.26}, "r²SCAN+rVV10": {"+4/+3": 0.9, "+3/+2": 1.83, "+2/+1": 3.04, "+1/0": 3.24}, "PBEsol": {"+4/+3": 1.01, "+3/+2": 1.85, "+2/0": 2.8}, "HSE06": {"+4/+3": 1.6, "+3/+2": 2.64, "+2/+1": 4.03, "+1/0": 4.1}, "DD-PBE0": {"+4/+3": 2.73, "+3/+2": 3.89, "+2/+1": 5.42, "+1/0": 5.6}}, "methods_agree_on": {"the_stablest_charge": true, "the_sign_from_its_crystal": true, "the_sign_from_the_free_atom": true}, "by_charge": {"0": {"mean_from_its_crystal_eV": {"r²SCAN": 4.04, "r²SCAN+rVV10": 3.96, "PBEsol": 4.81}, "mean_from_the_free_atom_eV": {"r²SCAN": -1.57, "r²SCAN+rVV10": -2.03, "PBEsol": -2.3, "HSE06": -1.24, "DD-PBE0": -1.12}, "r²SCAN_lowest_sites": {"cell 1": {"from_its_crystal_eV": 4.25, "film's_bonds_changed": {"broken": {"Mg–O": 2}, "made": {"Mg–O": 3}}, "neighbours_Å": "O 2.16, O 2.25, O 2.38, Mg 2.80, Mg 3.49", "guest's_Bader_charge_e": 0.18, "cell's_moment_μB": 4.0, "guest's_Hirshfeld_moment_μB": 3.51, "highest_filled_level": {"over_the_film's_valence_edge_eV": 2.97, "share_on_the_guest": 0.36}, "atoms_within_3.6_Å_of_the_guest_xyz": "O -1.47 -0.18 -1.57; O 1.91 0.94 0.74; O 0.98 -1.94 0.98; Mg -1.18 2.52 0.30; Mg 0.24 -0.15 -3.12; Mg 3.14 0.07 -0.60; Mg 0.26 -1.89 2.72; O 2.25 -0.19 -2.45; Si 1.80 2.44 1.43; O 0.28 2.94 1.60; O 1.04 -0.12 3.21; Si -2.45 1.06 -2.11; Mg -2.66 -0.33 2.24; O -1.75 -2.03 2.30; Si 1.96 -2.95 0.26; O -1.35 -3.13 -1.14"}, "cell 2": {"from_its_crystal_eV": 3.83, "film's_bonds_changed": {"broken": {"Mg–O": 13, "Si–O": 1}, "made": {"Mg–O": 12}}, "neighbours_Å": "O 2.17, O 2.17, Si 2.43, O 2.54", "guest's_Bader_charge_e": 0.95, "cell's_moment_μB": 4.0, "guest's_Hirshfeld_moment_μB": 3.48, "highest_filled_level": {"over_the_film's_valence_edge_eV": 2.3, "share_on_the_guest": 0.75}, "atoms_within_3.6_Å_of_the_guest_xyz": "O 1.38 0.73 -1.51; O -1.48 -0.21 1.58; Si 0.21 2.38 0.43; O 1.36 -2.09 -0.47; O -0.11 2.48 2.02; Si 2.96 0.81 -1.15; O 3.22 0.89 0.48; O -1.00 3.20 -0.50; Si 2.16 -1.82 -1.90; Si -2.53 -1.38 1.95; Mg -1.76 1.55 2.61; O -2.34 1.52 -2.19; O 1.26 -0.41 3.29; Mg 0.73 0.41 -3.45; O 1.08 -1.50 -3.04"}}}, "+1": {"mean_from_its_crystal_eV": {"r²SCAN": 3.03, "r²SCAN+rVV10": 2.91, "PBEsol": 4.07}, "mean_from_the_free_atom_eV": {"r²SCAN": -2.58, "r²SCAN+rVV10": -3.08, "PBEsol": -3.05, "HSE06": -2.55, "DD-PBE0": -2.8}, "r²SCAN_lowest_sites": {"cell 1": {"from_its_crystal_eV": 2.98, "charge_correction_in_that_eV": 0.22, "film's_bonds_changed": {"broken": {"Mg–O": 2}, "made": {"Mg–O": 3}}, "neighbours_Å": "O 2.11, O 2.19, O 2.50, Mg 3.32", "guest's_Bader_charge_e": 0.82, "cell's_moment_μB": 5.0, "guest's_Hirshfeld_moment_μB": 4.1, "highest_filled_level": {"over_the_film's_valence_edge_eV": 2.28, "share_on_the_guest": 0.7}, "atoms_within_3.6_Å_of_the_guest_xyz": "O -1.70 -0.36 -1.20; O 1.90 0.77 0.78; O 0.89 -2.11 1.00; O 0.24 2.79 1.51; Mg 3.16 -0.17 -0.47; Si 1.77 2.28 1.45; Si -2.53 0.88 -1.91; O 2.31 -0.39 -2.35; Mg -1.21 3.09 0.15; Mg 0.24 -2.05 2.75; O 1.08 -0.33 3.29; Mg 0.52 -0.44 -3.42; O -2.36 2.31 -1.20"}, "cell 2": {"from_its_crystal_eV": 3.08, "charge_correction_in_that_eV": 0.17, "film's_bonds_changed": {"broken": {"Mg–O": 8}, "made": {"Mg–O": 6}}, "neighbours_Å": "O 2.17, O 2.33, O 2.65, Mg 3.30", "guest's_Bader_charge_e": 0.88, "cell's_moment_μB": 5.0, "guest's_Hirshfeld_moment_μB": 4.21, "highest_filled_level": {"over_the_film's_valence_edge_eV": 2.1, "share_on_the_guest": 0.69}, "atoms_within_3.6_Å_of_the_guest_xyz": "O -0.82 0.15 2.00; O 1.07 -0.43 -2.02; O 2.18 -1.49 -0.07; O 2.13 1.80 -0.43; Si 2.51 -1.00 -1.60; O -1.74 -2.04 -1.67; O -1.52 2.01 -1.92; O -1.20 -2.46 1.68; Si -1.74 -1.08 2.48; O 0.92 2.51 1.92; Si 1.38 2.96 0.45; Mg -2.56 -2.09 0.14; Mg -0.85 1.97 2.86; O 0.10 3.56 -0.45"}}}, "+2": {"mean_from_its_crystal_eV": {"r²SCAN": 2.21, "r²SCAN+rVV10": 2.07, "PBEsol": 3.0}, "mean_from_the_free_atom_eV": {"r²SCAN": -3.41, "r²SCAN+rVV10": -3.92, "PBEsol": -4.12, "HSE06": -3.8, "DD-PBE0": -4.3}, "r²SCAN_lowest_sites": {"cell 1": {"from_its_crystal_eV": 2.8, "charge_correction_in_that_eV": 0.98, "film's_bonds_changed": {"broken": {"Mg–O": 2}, "made": {"Mg–O": 3}}, "neighbours_Å": "O 2.03, O 2.11, O 2.14", "guest's_Bader_charge_e": 1.4, "cell's_moment_μB": 4.0, "guest's_Hirshfeld_moment_μB": 3.4, "highest_filled_level": {"over_the_film's_valence_edge_eV": 0.88, "share_on_the_guest": 0.68}, "lowest_empty_level": {"over_the_film's_valence_edge_eV": 2.65, "share_on_the_guest": 0.67}, "atoms_within_3.6_Å_of_the_guest_xyz": "O -1.67 0.10 -1.16; O 0.95 -1.63 0.94; O 1.74 1.09 0.57; Mg 3.15 0.21 -0.59; Mg 0.21 -1.71 2.72; Si 1.87 -2.74 0.20; O 2.27 -0.01 -2.44; O 1.04 0.04 3.17; Si 1.66 2.61 1.27; O 0.12 3.10 1.31; O -1.79 -1.82 2.27; Si -2.52 1.30 -1.95; O -1.48 -2.92 -1.26"}, "cell 2": {"from_its_crystal_eV": 1.62, "charge_correction_in_that_eV": 0.52, "film's_bonds_changed": {"broken": {"Mg–O": 22, "Si–O": 1}, "made": {"Mg–O": 20, "Si–O": 1}}, "neighbours_Å": "O 2.05, O 2.08, O 2.12, O 2.35", "guest's_Bader_charge_e": 1.44, "cell's_moment_μB": 4.0, "guest's_Hirshfeld_moment_μB": 3.36, "highest_filled_level": {"over_the_film's_valence_edge_eV": 1.91, "share_on_the_guest": 0.68}, "atoms_within_3.6_Å_of_the_guest_xyz": "O 0.52 1.07 1.67; O 0.53 1.47 -1.37; O -0.54 -1.62 -1.26; O -0.70 -1.91 1.19; Si -0.66 -2.82 -0.20; Mg -1.47 -0.50 -2.64; Si 1.98 0.66 2.25; O 2.41 -0.88 1.80; O -2.62 1.49 -1.13; O 0.73 -0.79 -3.28"}}}, "+3": {"mean_from_its_crystal_eV": {"r²SCAN": 2.62, "r²SCAN+rVV10": 2.43, "PBEsol": 3.05}, "mean_from_the_free_atom_eV": {"r²SCAN": -3.0, "r²SCAN+rVV10": -3.56, "PBEsol": -4.07, "HSE06": -3.66, "DD-PBE0": -4.27}, "r²SCAN_lowest_sites": {"cell 1": {"from_its_crystal_eV": 3.22, "charge_correction_in_that_eV": 2.05, "film's_bonds_changed": {"broken": {"Mg–O": 4}, "made": {"Mg–O": 4}}, "neighbours_Å": "O 2.01, O 2.07, O 2.20, O 2.23, O 2.34, O 2.37", "guest's_Bader_charge_e": 1.92, "cell's_moment_μB": 3.0, "guest's_Hirshfeld_moment_μB": 2.48, "highest_filled_level": {"over_the_film's_valence_edge_eV": 0.57, "share_on_the_guest": 0.68}, "lowest_empty_level": {"over_the_film's_valence_edge_eV": 2.76, "share_on_the_guest": 0.62}, "atoms_within_3.6_Å_of_the_guest_xyz": "O 0.56 -1.91 -0.32; O 1.95 0.57 -0.41; O 1.00 -0.50 1.89; O -0.98 -0.08 -2.00; O -1.34 0.33 1.89; O 0.26 2.34 0.25; Si 1.87 2.07 0.32; Si -0.09 0.12 2.97; Mg 0.41 -2.57 1.64; O -1.72 -2.39 1.40; Mg 3.01 -0.05 1.73; Mg -1.24 3.15 -0.81; Si 1.62 -3.07 -0.70; Mg -2.99 -0.97 1.72; Mg -1.37 2.41 2.29"}, "cell 2": {"from_its_crystal_eV": 2.01, "charge_correction_in_that_eV": 1.53, "film's_bonds_changed": {"broken": {"Mg–O": 23, "Si–O": 1}, "made": {"Mg–O": 22, "Si–O": 1}}, "neighbours_Å": "O 1.90, O 1.91, O 2.00, O 2.58", "guest's_Bader_charge_e": 1.86, "cell's_moment_μB": 3.0, "guest's_Hirshfeld_moment_μB": 2.57, "highest_filled_level": {"over_the_film's_valence_edge_eV": -0.03, "share_on_the_guest": 0.7}, "lowest_empty_level": {"over_the_film's_valence_edge_eV": 1.83, "share_on_the_guest": 0.61}, "atoms_within_3.6_Å_of_the_guest_xyz": "O 0.42 1.37 -1.25; O 0.36 0.67 1.75; O -0.57 -1.62 -1.01; O -0.81 -2.04 1.36; Si -0.73 -2.93 -0.03; Si 1.88 0.40 2.39; Mg -1.64 -0.74 -2.58; O -2.70 1.29 -1.01; O 2.31 -1.14 1.99; O 0.64 -0.98 -3.15; Si 1.27 2.43 -2.15"}}}, "+4": {"mean_from_its_crystal_eV": {"r²SCAN": 3.98, "r²SCAN+rVV10": 3.73, "PBEsol": 3.94}, "mean_from_the_free_atom_eV": {"r²SCAN": -1.64, "r²SCAN+rVV10": -2.26, "PBEsol": -3.18, "HSE06": -2.47, "DD-PBE0": -3.08}, "r²SCAN_lowest_sites": {"cell 1": {"from_its_crystal_eV": 4.85, "charge_correction_in_that_eV": 3.69, "film's_bonds_changed": {"broken": {"Mg–O": 4}, "made": {"Mg–O": 6}}, "neighbours_Å": "O 1.94, O 2.00, O 2.03, O 2.08, O 2.22, O 2.41", "guest's_Bader_charge_e": 2.3, "cell's_moment_μB": 2.0, "guest's_Hirshfeld_moment_μB": 1.62, "highest_filled_level": {"over_the_film's_valence_edge_eV": -1.06, "share_on_the_guest": 0.62}, "lowest_empty_level": {"over_the_film's_valence_edge_eV": 0.73, "share_on_the_guest": 0.63}, "atoms_within_3.6_Å_of_the_guest_xyz": "O 0.58 -1.80 -0.40; O 1.86 0.61 -0.39; O -1.14 0.38 1.64; O -0.95 -0.02 -1.85; O 1.09 -0.51 1.87; O 0.25 2.39 0.24; Si 1.86 2.13 0.32; Si 0.01 0.16 2.92; Mg 0.46 -2.54 1.66; O -1.66 -2.31 1.36; Si 1.64 -3.02 -0.73; Mg 3.07 0.01 1.77; Mg -1.21 3.23 -0.85; Si -2.23 0.71 -2.70; Mg -1.28 2.50 2.23; Mg 3.27 -0.38 -1.42"}, "cell 2": {"from_its_crystal_eV": 3.11, "charge_correction_in_that_eV": 2.61, "film's_bonds_changed": {"broken": {"Mg–O": 18, "Si–O": 2}, "made": {"Mg–O": 17, "Si–O": 2}}, "neighbours_Å": "O 1.90, O 1.91, O 1.95, O 2.09, O 2.34, O 2.64", "guest's_Bader_charge_e": 2.3, "cell's_moment_μB": 2.0, "guest's_Hirshfeld_moment_μB": 1.61, "highest_filled_level": {"over_the_film's_valence_edge_eV": -0.26, "share_on_the_guest": 0.63}, "lowest_empty_level": {"over_the_film's_valence_edge_eV": 1.1, "share_on_the_guest": 0.63}, "atoms_within_3.6_Å_of_the_guest_xyz": "O 0.15 -1.84 0.44; O -1.20 1.22 -0.86; O 1.28 1.42 0.37; O -1.10 0.05 1.78; O 0.90 -0.12 -2.16; O -1.22 -1.36 -1.91; O 2.14 -0.11 2.17; Mg -0.52 -1.86 2.41; Si -1.90 2.52 -0.14; Mg 1.04 2.79 -1.11; Si 2.56 1.26 1.41; Si 0.07 -1.40 -2.90; Mg -1.53 -2.84 -0.33; Si -1.95 1.25 2.52; Si 2.50 0.07 -2.49; O -3.19 -1.48 -0.66; O -2.46 2.25 1.34"}}}}, "doubts": ["The cells are too small for a higher charge, which may be stabler.", "Some of these results are doubtful; see the notes after them."], "notes_on_the_results": {"doubts": ["At charge +1 in cell 2, the film ends 0.31 eV lower in r²SCAN once the guest is taken out again, and that gain isn't counted."]}, "run_times": ["the guest's starting places, by geometry alone, 2 runs: 13 to 15 s each on 4 vCPUs (AMD EPYC).", "relaxations with a learned potential, and not DFT, 20 runs (111 atoms): 6 to 41 s each on one shared H100.", "relaxations at each charge, in r²SCAN at the searches' cutoff, in our DFT code, 2 runs (111 atoms): 3,484 to 5,234 s each on 16 vCPUs (Intel Xeon 6975P-C).", "relaxations at each charge, in r²SCAN at the searches' cutoff, in our DFT code, 12 runs (111 atoms): 430 to 2,854 s each on 4 vCPUs (AMD EPYC, AMD EPYC 9755, Intel Xeon).", "single points in r²SCAN, then r²SCAN+rVV10, then PBEsol, with the search for lower states, in our DFT code, 12 runs (110 to 111 atoms): 44 to 1,128 s each on 8 vCPUs (AMD EPYC, AMD EPYC 9755, Intel Xeon).", "single points in HSE06, then DD-PBE0, with the search for lower states, in our DFT code, 2 runs (110 atoms): 12 s each on one H200.", "relaxations of the film with the guest taken out, in r²SCAN at the searches' cutoff, in our DFT code, 5 runs (110 atoms): 151 to 776 s each on 4 vCPUs (AMD EPYC, AMD EPYC 9755, Intel Xeon).", "single points in r²SCAN, with the search for lower states, in our DFT code, 5 runs (110 atoms): 110 to 324 s each on 8 vCPUs (AMD EPYC 9755, Intel Xeon).", "single points in HSE06, then DD-PBE0, with the search for lower states, in our DFT code, 10 runs (111 atoms): 26 to 110 s each on one H100.", "the free atom in r²SCAN, in our DFT code (1 atoms): 24 s on 8 vCPUs (AMD EPYC).", "the free atom in r²SCAN+rVV10, in our DFT code (1 atoms): 32 s on 8 vCPUs (AMD EPYC).", "the free atom in PBEsol, in our DFT code (1 atoms): 15 s on 8 vCPUs (AMD EPYC).", "the free atom in HSE06, in our DFT code (1 atoms): 23 s on 8 vCPUs (AMD EPYC).", "the free atom in DD-PBE0, in our DFT code (1 atoms): 63 s on 8 vCPUs (AMD EPYC).", "the guest's own crystal, relaxed in r²SCAN, in our DFT code (1 atoms): 11 s on 8 vCPUs (AMD EPYC).", "the guest's own crystal, relaxed in r²SCAN+rVV10, in our DFT code (1 atoms): 14 s on 8 vCPUs (AMD EPYC).", "the guest's own crystal, relaxed in PBEsol, in our DFT code (1 atoms): 8 s on 8 vCPUs (AMD EPYC)."]}